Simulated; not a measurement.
{"formula": "TiNiSn", "space_group": "F-43m", "property": "the elastic constants, and the bulk, shear and Young's moduli", "method": {"name": "small strains, starting from the crystal as relaxed in BLYP", "program": "our DFT code", "run_in": "BLYP", "as_run": ["Our DFT code strained the relaxed crystal, in BLYP."], "in_general": "The cell is strained slightly along each independent direction, its atoms are relaxed, and the elastic constants are read from the stresses, in the ground state's own method and magnetic order. The moduli are Hill's means for a dense polycrystal at 0 K. They say how a perfect crystal gives at first, and nothing of when it yields or breaks. Our DFT code, VASP or ABINIT gives the forces and stresses, and our own scripts fit the constants to them. Outside our DFT code they also relax the atoms, and they correct VASP's stress for its cutoff."}, "notes": ["Our DFT code strained the relaxed crystal, in BLYP."], "values": {"bulk_modulus_in_GPa": 110, "shear_modulus_in_GPa": 59, "Young's_modulus_in_GPa": 150}, "structure": {"cell": {"a": 6.034}, "sites": [["Ti", "4a", 0, 0, 0], ["Ni", "4c", 0.25, 0.25, 0.25], ["Sn", "4b", 0.5, 0.5, 0.5]], "relaxed_in": "BLYP", "starting_structure": "a calculated one from the Materials Project"}, "notes_on_the_results": {"notes": ["Elastic constants in GPa (atoms relaxed under strains of about 1%): C₁₁ = 190, C₁₂ = 69.6, C₄₄ = 58.0.", "A polycrystal, by Hill's mean: bulk modulus 110 GPa, shear modulus 58.9 GPa, Young's modulus 150 GPa, Poisson's ratio 0.27."]}, "run_times": {"this_calculation": ["Our DFT code, BLYP relaxation in a fixed cell for the elastic constants, 2 runs (3 atoms, 17×17×17 k-mesh): 16 s (4 steps) and 18 s (5 steps) on 16 vCPUs (AMD EPYC)."]}}